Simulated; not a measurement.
{"formula": "Co2Ni2Pt", "space_group": "C2/m", "property": "Bader charges", "method": {"name": "r²SCAN, with Bader's analysis of the density", "program": "our DFT code", "known_error": "In our tests on over 100 crystals, our DFT code's and VASP's mean charges of an element differed by 0.01 e in the median, and by about 0.3 e at most, in perchlorates, where our DFT code's match a calculation with all the electrons."}, "notes": ["A Bader charge is not an oxidation state: in a salt it's usually smaller, and in an alloy it also counts how the atoms share the space.", "Our own script averages the atoms' charges, and gives any maximum of the density on a bond between two like atoms of a non-metal or metalloid to those atoms.", "Electrons between the atoms, as in an electride, count as an atom's unless the density has a maximum there.", "The values leave out spin–orbit coupling.", "The remaining notes are on the crystal's structure and ground state.", "r²SCAN puts the magnetic metals Cr, Fe and Co too low in energy beside many of their compounds, so one that has been made can seem unstable, most of all where that element is among its competing phases.", "r²SCAN can give a metal moments that are too large, or that the real one lacks, and can choose the wrong order."], "values": {"mean_charges_e": {"Co": 0.32, "Ni": 0.08, "Pt": -0.81}, "mean_basin_volumes_Å3": {"Co": 10.3, "Ni": 10.6, "Pt": 16.9}}, "structure": {"cell": {"a": 7.899, "b": 3.645, "c": 5.587, "beta": 133.14}, "sites": [["Co", "4i", 0.1934, 0, 0.596], ["Ni", "4i", 0.4039, 0, 0.2096], ["Pt", "2a", 0, 0, 0]], "relaxed_in": "r²SCAN", "starting_structure": "a calculated one from the Alexandria database"}, "ground_state": {"method": "r²SCAN", "program": "our DFT code", "energy_above_hull_meV_per_atom": 37, "magnetic_order": "ferromagnetic"}, "run_times": {"this_property": ["Our DFT code, r²SCAN single point with Bader charges (5 atoms, 1,568 k-points, spin-polarised): 49 s on 16 vCPUs (AMD EPYC)."]}}